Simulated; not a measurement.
{"formula": "CaTiTeO6", "space_group": "P312", "property": "point defect", "of": {"defect": "interstitial H"}, "method": {"name": "HSE06 supercell at one k-point, with the atoms held where r²SCAN left them after a search in PBEsol, and corrected for its size", "program": "VASP 6.6.1, with our DFT code for the band gap and the permittivities, and pydefect 0.10.1 for the correction"}, "notes": ["Charges from +1 to −1 were calculated, in a supercell of 72 atoms whose images lie 10.0 Å apart. There, at one mean-value k-point, away from Γ, VASP relaxed ten defect structures with PBEsol, and then, with r²SCAN, the best at each charge that the defect held. A relaxation stops, often at its first step in the second functional, once it is predicted to gain under 4 meV more in the first or 8 meV in the second, and that gain is counted. One that runs out of steps may have up to 50 meV left. The size correction (after Kumagai and Oba) uses a static permittivity of 9.3 to 15.8 by axis.", "VASP then ran HSE06 on four of the defect's structures and on the perfect cell, with the atoms held. Those are the states that were stable in r²SCAN or might become so, and the hybrid hasn't tested any other charge. The valence-band top is the perfect cell's highest level, moved by r²SCAN's step from its k-point to the true top, and the gap of 4.3 eV is HSE06's by our DFT code. These values leave out spin–orbit coupling, which hardly changes the ground state's gap.", "Only its likeliest places were calculated, so a lower one may have been missed. Only the nearest neighbours are listed, so longer bonds may be left out.", "In such a compound of Ti, HSE06's gap may be too wide as well as too narrow, and the levels' depths err with it.", "The remaining notes are on the crystal's structure and ground state.", "In a wide-gap oxide of Ti, V, Nb, Ta, Mo or W, the gap in r²SCAN is typically 0 to 15% below the measured edge of absorption, by our tests."], "caution": "Some of these results are doubtful; see the notes after them.", "values": {"host_band_gap_eV": 4.29, "stable_charges": null, "transition_levels": [{"charges": "+1/-1", "above_valence_band_eV": null, "below_conduction_band_eV": null}]}, "structure": {"cell": {"a": 5.16, "c": 5.007}, "sites": [["Ca", "1a", 0, 0, 0], ["Ti", "1d", "1/3", "2/3", 0.5], ["Te", "1f", "2/3", "1/3", 0.5], ["O", "6l", 0.3758, 0.0061, 0.7131]], "relaxed_in": "r²SCAN", "starting_structure": "a calculated one, made by putting other elements into a structure from the Materials Project or the Crystallography Open Database and relaxing it with the learned potential PET-OMat"}, "ground_state": {"method": "r²SCAN", "program": "our DFT code", "energy_above_hull_meV_per_atom": 0, "magnetic_order": "none"}, "notes_on_the_results": {"notes": ["As the Fermi level rises through the gap, the defect's charge seems to go from +1 to −1. (+1/−1) isn't settled: at a charge of 0, the study in r²SCAN, with self-interaction taken out, traps its electron, and the hybrid binds it less than that study does, and by under 0.6 eV if at all, on a structure from that study. Whatever that state's energy, the charges +1 and −1 cross 3.63 eV above the valence-band top and 0.66 eV below the conduction-band bottom, so the donor level is at least that deep. The charge of −1 may not be stable at all, since the state at a charge of 0 may lie lower.", "Counting from the valence-band top, the study from r²SCAN's energies, in the same gap, has (+1/0) at 3.57 eV; (0/−1) at 3.76 eV. That study's energy at a charge of 0 isn't plain r²SCAN's, whose self-interaction tends to spread a carrier. The trapped electron's energy is taken from its orbital, as calculated in the same structure without that carrier. Not all of that study's levels are settled.", "At a charge of +1, it has 1 O at 1.02 Å. At a charge of −1, it has 1 O at 0.99 Å.", "With self-interaction taken out, the study in r²SCAN traps an electron 0.72 eV from the conduction-band bottom, at a charge of 0. Methods can differ by half an eV or more on such a carrier, even on one structure.", "In r²SCAN the lowest state at a charge of −1 came from the proton's own structure, and lies 0.76 eV below the best from the other starting structures. From +1 to that state the H stays bonded to O, and one Te–O bond lengthens from 2.05 to 2.48 Å.", "These further numbers aren't settled. A state at a charge of 0 isn't counted, since a carrier is bound less than in r²SCAN with its self-interaction taken out. If it is counted, then by HSE06's own states, at +1, 0 and −1, the metastable (+1/0) lies 0.38 eV below the conduction-band bottom."], "on_the_method": {"known_error": "This sort of defect wasn't checked systematically, but donors' levels deeper than 0.1 eV were 0.3 eV from measured ones on average, and anion vacancies' 0.5 eV."}}, "run_times": {"this_property": ["Our DFT code, r²SCAN single point (9 atoms, 96 k-points): 6 s on 4 vCPUs (AMD EPYC).", "Our DFT code, HSE06 single point with band energies (9 atoms, 4×4×4 k-mesh, bands at 2 k-points): 20 s on 16 vCPUs (AMD EPYC).", "Our DFT code, r²SCAN single point with band energies (9 atoms, 6×6×6 k-mesh, bands at 4 k-points): 8 s on 4 vCPUs (AMD EPYC).", "Our DFT code, r²SCAN DFPT Γ-point phonons, permittivity and Born charges with their ground state (9 atoms, 96 k-points, further k-points of its own for the field's response): 18 s on 16 vCPUs (AMD EPYC).", "pydefect, finite-size charge corrections, 22 runs: 2 to 3 s each on 4 vCPUs, summing to 50 s.", "Its runs, timed or not, include those on the perfect crystal, and the semilocal search for the defect's structures."]}}